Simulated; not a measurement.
{"formula": "Fe7CoN2", "space_group": "Fm-3m", "property": "magnetocrystalline anisotropy and orbital moments", "method": {"name": "r²SCAN with spin–orbit coupling, by second variation with a local stand-in for r²SCAN's exchange–correlation kernel in the spins' response", "program": "dft", "known_error": "We haven't tested its orbital moments against measurements."}, "notes": ["Orbital moments are means over a site's atoms, within atomic spheres, in second variation, and positive where parallel to the atom's spin.", "The finest k-mesh has 343 points, with 70 empty bands and a smearing of 0.1 eV.", "An element's sites are numbered as they come in the structure.", "The remaining notes are on the crystal's structure and ground state.", "r²SCAN can give a metal moments that are too large, or that the real one lacks, and can choose the wrong order."], "structure": {"cell": {"a": 7.565}, "sites": [["Fe", "4a", 0, 0, 0], ["Fe", "24d", 0, 0.25, 0.25], ["Co", "4b", 0.5, 0.5, 0.5], ["N", "8c", 0.25, 0.25, 0.25]], "relaxed_in": "r²SCAN", "starting_structure": "a calculated one, made by putting other elements into a structure from the Materials Project or the Crystallography Open Database and relaxing it with the learned potential PET-OMat"}, "values": {"anisotropy_constant_MJ_per_m3": null, "spin_magnetisation_T": 2.23, "orbital_moments_μB": {"spins along a": {"Fe1": 0.051, "Fe2": 0.061, "Co": 0.095, "N": 0.002}}}, "ground_state": {"method": "r²SCAN", "program": "dft", "energy_above_hull_meV_per_atom": 74, "magnetic_order": "ferromagnetic"}, "notes_on_the_results": {"notes": ["Spin–orbit coupling is added to the collinear state by second variation. In r²SCAN the spin moments within atomic spheres are Fe1 3.11, Fe2 2.52, Co 2.04, N 0.06 μB.", "The crystal and its order are cubic, so to second order in the coupling no direction is favoured. The fourth-order constant that is left isn't calculated. In a metal it is usually some hundredths of a MJ/m³, but can be much more where an atom has a large orbital moment."]}, "run_times": {"this_property": ["r²SCAN single point with force-theorem magnetic anisotropy (10 atoms, 7×7×7 k-mesh, spin-polarised): 43 s on 4 vCPUs (AMD EPYC)."]}}